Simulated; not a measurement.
{"material": "Mo(110) on HfO₂(111) (baddeleyite structure)", "family": "metal films on oxides and halides", "design": {"metal": "Mo(110)", "substrate": "HfO2(111)"}, "interface": "Mo(110) on HfO₂(111) (baddeleyite structure)", "metal_structure": "bcc", "model": "A clean film on a clean face, at 0 K. It is strained to a common cell with at least six of its atoms to a layer, and never to a smaller one or a multiple of that, even where the two lattices match, so it usually meets the face at many different sites. The work of adhesion is the work to part them, or twice the metal's surface energy if that is less. The contact angle follows from it by the Young–Dupré equation.", "method": "r²SCAN+rVV10 with PAW at 450 eV, in the DFT code. The learned potential PET-MAD searched for the face's reconstruction and the film's placing, and DFT relaxed the lowest that it found, with the ceramic's lower half held and the film's outer layers rigid. There is no dipole correction. Each material's crystal and surface energy, and an insulator's band edges, were calculated once beforehand, and aren't among this design's timed runs.", "check_against_measurements": {"summary": "The work of adhesion was compared with published wetting, mostly read at second hand (Harding 1970, Ogino 1973, Li 1992, Gladkikh 2015, and others). Nearly all is of liquid drops, whose works were divided by 0.78, the median ratio of the liquids' measured tensions to the calculated surface energies. On 46 pairs, changes were 0.73 J/m² off, against 0.84 for predicting none, but changes of substrate alone were no better than predicting none, and Fe, Co and Ni on silica came out about 1 J/m² too low. So the least change is supported only for a change of metal. A single contact angle, fitted to all pairs, does better, at 0.60. Pairs that reacted in the laboratory were left out, though some are allowed here, such as Ti on MgO. The angle was not scored, and the height and the barrier are unchecked. Three pairs that were found later, on Y₂O₃ and BaTiO₃, were missed by 0.4 to 0.6 J/m², and leave those figures nearly as they are. Only 16 of the listed crystals were compared, so the rest are unchecked, as are films of Sb, Bi and compounds.", "properties": {"work of adhesion": {"bar": "missed, with an error in a change of 0.73 J/m² where at most 0.45 was allowed, and 73% of signs right where 80% were needed", "least_change_taken_as_resolved": "0.8 J/m²"}}, "failed": {"a work of adhesion's change between two substrates": "an error in a change of 0.68 J/m², against a bar of 0.45 and 0.60 for predicting no change"}}, "work_of_adhesion_J_per_m2": 1.75, "work_to_part_J_per_m2": 1.75, "work_to_part_before_sides_relax_J_per_m2": 2.79, "work_to_part_by_PET_MAD_J_per_m2": 1.21, "contact_angle_degrees": 119, "metal_surface_energy_J_per_m2": 3.37, "ceramic_surface_energy_mean_of_both_faces_J_per_m2": 1.7, "first_layer_above_highest_ceramic_atom_angstrom": 1.49, "first_layer_to_nearest_ceramic_atom": {"Mo–O": {"least_angstrom": 2.17, "mean_angstrom": 2.27}, "Mo–Hf": {"least_angstrom": 2.73, "mean_angstrom": 3.02}}, "area_angstrom2": 48.7, "film_principal_strains": [0.0607, -0.0613], "angle_as_laid_between_film_shortest_in_plane_bond_and_face_shortest_repeat_degrees": 19.7, "k_mesh": [4, 4, 1], "electron_barrier_with_HSE06_edges_eV": 1.51, "ceramic_HSE06_gap_on_its_mesh_eV": 5.71, "barrier_range_over_the_middle_atoms_eV": 0.91, "barrier_definition": "The bulk's HSE06 conduction edge, lined up on the electrostatic potential at the slab's middle atoms, less the slab's r²SCAN+rVV10 Fermi level. The range is the span of those atoms' line-ups. That span is between single sites of a thin, relaxed slab, and isn't the mean's error. In 101 test designs the innermost atoms alone moved the mean by at most about 0.25 eV.", "bulk_HSE06_and_r2SCAN_edges_seconds_on_16_CPUs": 60, "structure_relaxed_by_PET_MAD": {"cell_angstrom": [[7.267, 0.0, 0.0], [-3.101, 6.702, 0.0], [0.0, 0.0, 27.094]], "elements": ["O", "O", "O", "O", "Hf", "Hf", "Hf", "Hf", "O", "O", "O", "O", "O", "O", "O", "O", "Hf", "Hf", "Hf", "Hf", "O", "O", "O", "O", "O", "O", "O", "O", "Hf", "Hf", "Hf", "Hf", "O", "O", "O", "O", "Mo", "Mo", "Mo", "Mo", "Mo", "Mo", "Mo", "Mo", "Mo", "Mo", "Mo", "Mo", "Mo", "Mo", "Mo", "Mo", "Mo", "Mo", "Mo", "Mo", "Mo", "Mo", "Mo", "Mo", "Mo", "Mo", "Mo", "Mo"], "positions_angstrom": [[3.306, 3.54, 5.5], [-1.061, 2.864, 5.762], [1.013, 5.406, 5.832], [-2.454, 6.222, 6.024], [2.962, 5.24, 6.432], [-0.739, 4.831, 6.506], [4.325, 2.302, 6.684], [0.366, 1.568, 6.77], [5.73, 0.674, 7.08], [2.417, 1.566, 7.152], [4.611, 4.088, 7.614], [0.294, 3.426, 7.744], [-0.493, 5.786, 8.302], [2.439, 5.121, 8.471], [0.431, 0.906, 8.705], [4.34, 1.838, 8.887], [2.438, 0.87, 9.251], [5.83, 0.379, 9.336], [0.58, 4.411, 9.484], [4.004, 3.907, 9.584], [2.117, 2.949, 9.966], [-1.28, 3.938, 10.173], [0.887, 6.376, 10.354], [3.683, 5.656, 10.598], [6.221, 1.368, 11.16], [1.862, 0.756, 11.363], [4.056, 3.116, 11.604], [0.706, 4.124, 11.761], [-1.241, 3.16, 12.176], [2.209, 2.698, 12.196], [4.153, 6.658, 12.296], [0.234, 6.135, 12.347], [-1.609, 5.241, 12.623], [2.263, 6.125, 13.287], [0.384, 1.927, 13.28], [3.366, 1.27, 13.456], [4.471, 2.577, 14.913], [7.262, 3.456, 14.99], [5.468, 5.283, 14.851], [3.451, 7.41, 14.911], [2.718, 4.552, 14.915], [8.125, 6.46, 15.03], [9.139, 1.55, 15.008], [4.227, 1.142, 17.162], [6.877, 2.08, 17.155], [4.975, 3.995, 17.113], [3.084, 5.89, 17.13], [9.555, 3.031, 17.115], [7.656, 4.953, 17.124], [5.724, 6.844, 17.116], [4.601, 2.553, 19.371], [7.272, 3.51, 19.371], [5.348, 5.425, 19.371], [3.424, 7.34, 19.371], [2.677, 4.468, 19.371], [8.02, 6.382, 19.371], [9.197, 1.595, 19.371], [4.228, 1.117, 21.594], [6.899, 2.074, 21.594], [4.975, 3.989, 21.594], [3.051, 5.904, 21.594], [9.57, 3.032, 21.594], [7.646, 4.946, 21.594], [5.722, 6.861, 21.594]]}, "structure_relaxed_by_DFT": {"cell_angstrom": [[7.267, 0.0, 0.0], [-3.101, 6.702, 0.0], [0.0, 0.0, 27.094]], "elements": ["O", "O", "O", "O", "Hf", "Hf", "Hf", "Hf", "O", "O", "O", "O", "O", "O", "O", "O", "Hf", "Hf", "Hf", "Hf", "O", "O", "O", "O", "O", "O", "O", "O", "Hf", "Hf", "Hf", "Hf", "O", "O", "O", "O", "Mo", "Mo", "Mo", "Mo", "Mo", "Mo", "Mo", "Mo", "Mo", "Mo", "Mo", "Mo", "Mo", "Mo", "Mo", "Mo", "Mo", "Mo", "Mo", "Mo", "Mo", "Mo", "Mo", "Mo", "Mo", "Mo", "Mo", "Mo"], "positions_angstrom": [[3.306, 3.54, 5.5], [-1.061, 2.864, 5.762], [1.013, 5.406, 5.832], [-2.454, 6.222, 6.024], [2.962, 5.24, 6.432], [-0.739, 4.831, 6.506], [4.325, 2.302, 6.684], [0.366, 1.568, 6.77], [5.73, 0.674, 7.08], [2.417, 1.566, 7.152], [4.611, 4.088, 7.614], [0.294, 3.426, 7.744], [-0.493, 5.786, 8.302], [2.439, 5.121, 8.471], [0.431, 0.906, 8.705], [4.34, 1.838, 8.887], [2.438, 0.87, 9.251], [5.83, 0.379, 9.336], [0.58, 4.411, 9.484], [4.014, 3.906, 9.599], [2.108, 2.948, 9.939], [-1.277, 3.938, 10.139], [0.886, 6.379, 10.336], [3.658, 5.641, 10.589], [6.235, 1.374, 11.122], [1.865, 0.751, 11.334], [4.059, 3.073, 11.552], [0.702, 4.117, 11.739], [-1.249, 3.142, 12.185], [2.213, 2.693, 12.189], [4.145, 6.658, 12.284], [0.211, 6.124, 12.332], [-1.625, 5.221, 12.536], [2.245, 6.121, 13.23], [0.393, 1.923, 13.249], [3.377, 1.279, 13.407], [4.476, 2.562, 14.858], [7.261, 3.46, 14.987], [5.459, 5.32, 14.806], [3.444, 7.379, 14.857], [2.706, 4.557, 14.854], [8.078, 6.446, 14.977], [9.14, 1.564, 14.945], [4.222, 1.142, 17.113], [6.864, 2.078, 17.113], [4.964, 4.013, 17.085], [3.061, 5.894, 17.087], [9.57, 3.027, 17.076], [7.658, 4.94, 17.088], [5.715, 6.858, 17.064], [4.588, 2.555, 19.317], [7.259, 3.512, 19.317], [5.335, 5.427, 19.317], [3.41, 7.342, 19.317], [2.663, 4.47, 19.317], [8.006, 6.385, 19.317], [9.183, 1.598, 19.317], [4.214, 1.119, 21.54], [6.885, 2.076, 21.54], [4.961, 3.991, 21.54], [3.037, 5.906, 21.54], [9.556, 3.034, 21.54], [7.632, 4.949, 21.54], [5.708, 6.863, 21.54]]}, "run_times": ["search of a film's placings with PET-MAD (64 atoms): 36 s on 16 vCPUs (Intel Xeon).", "r²SCAN+rVV10 relaxation of a slab, 5 runs (28 to 64 atoms): 25 to 518 s each on 16 vCPUs (AMD EPYC, Intel Xeon).", "r²SCAN+rVV10 levels of a slab (64 atoms): 49 s on 16 vCPUs (AMD EPYC)."]}